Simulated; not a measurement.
{"formula": "LiInTe2", "space_group": "I-42d", "property": "relaxed structure and ground state", "method": {"name": "B3LYP", "program": "dft", "in_general": "The crystal is relaxed with density functional theory in a plane-wave PAW code, using B3LYP, a hybrid functional that was fitted to molecules, with a fifth of exact exchange, with spin. DFT starts from a learned potential's guess (PET-MAD or PET-OMat) where that lies near the starting structure, and from the starting structure too where the guess goes far. A few collinear magnetic orders are tried wherever a moment survives, and the relaxation keeps the starting symmetry unless such an order lowers it. All this is at 0 K, for perfectly ordered crystals, without zero-point energy, spin–orbit coupling, a Hubbard U or long-range dispersion forces. Here r²SCAN relaxes each crystal first and searches its magnetic orders. B3LYP then relaxes it again on a coarser k-mesh, and its energy is corrected to the usual mesh by the change that r²SCAN shows between the two. In HSE06, where we tested it, that leaves an error of about 2 meV per atom in an insulator, and up to 20 in a metal. Where both functionals give a crystal no moments and a gap of over 0.15 eV, and r²SCAN shows that the coarser mesh displaces its structure, that is corrected in the same way.", "caveats": ["Spin–orbit coupling, which is left out, may narrow this gap. In our tests on 257 tellurides, pooled over methods from PBE and r²SCAN to hybrids and G₀W₀, it took 0.2 eV off the gap in the median, and up to 0.6."]}, "values": {"volume_Å3_per_atom": 34.81, "density_g_per_cm3": 4.5, "formation_energy_eV_per_atom": -0.855, "band_gap_eV": 2.4, "least_direct_gap_eV": 2.4, "magnetic_order": "none"}, "structure": {"cell": {"a": 6.574, "c": 12.89}, "sites": [["Li", "4a", 0, 0, 0], ["In", "4b", 0, 0, 0.5], ["Te", "8d", 0.2456, 0.25, 0.125]], "relaxed_in": "B3LYP", "starting_structure": "a calculated one from the Materials Project", "before_relaxation": {"space_group": "I-42d", "cell": {"a": 6.487, "c": 12.648}, "sites": [["Li", "4a", 0, 0, 0], ["In", "4b", 0, 0, 0.5], ["Te", "8d", 0.2435, 0.25, 0.125]]}}, "notes_on_the_results": {"notes": ["Relaxed LiInTe₂: space group I-42d, 8 atoms in the primitive cell, 34.81 Å³ per atom, 4.50 g/cm³", "Neighbours: Li has 4 Te at 2.81 Å [LiTe₄ tetrahedron]. In has 4 Te at 2.84 Å [InTe₄ tetrahedron]. Te has 2 Li at 2.81 Å and 2 In at 2.84 Å.", "Formation energy: −0.855 eV per atom, from bcc Li (space group Im-3m), tetragonal In (space group I4/mmm) and trigonal Te (space group P3_121).", "Magnetism: no moments.", "r²SCAN had relaxed the crystal to 33.40 Å³ per atom.", "Band gap (B3LYP): 2.40 eV, direct, at Γ. Spin–orbit coupling, which is left out, may narrow this gap. In our tests on 257 tellurides, pooled over methods from PBE and r²SCAN to hybrids and G₀W₀, it took 0.2 eV off the gap in the median, and up to 0.6. On this structure r²SCAN's gap is 1.76 eV, and direct."]}, "run_times": {"this_calculation": ["r²SCAN single point, 6 runs (8 atoms): from 4 s (16 k-points) to 11 s (32 k-points, spin-polarised) on 4 vCPUs, summing to 47 s.", "r²SCAN relaxation, 3 runs (8 atoms): from 10 s (16 k-points, 5 steps) to 19 s (147 k-points, 6 steps) on 4 vCPUs (AMD EPYC), summing to 44 s.", "B3LYP relaxation (8 atoms, 16 k-points, 6 steps): 53 s on 16 vCPUs (Intel Xeon).", "B3LYP single point (8 atoms, 16 k-points): 13 s on 16 vCPUs (Intel Xeon).", "r²SCAN single point with band energies, 2 runs (8 atoms, 32 k-points): 4 s (bands at 3 k-points) and 9 s (bands at 39 k-points) on 4 vCPUs (AMD EPYC).", "B3LYP single point with band energies (8 atoms, 32 k-points, bands at 1 k-point): 33 s on 16 vCPUs (AMD EPYC).", "Together these used 33 vCPU-minutes."]}}